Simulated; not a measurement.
{"formula": "CrIr3", "space_group": "P6_3/mmc", "property": "Bader charges", "method": {"name": "r²SCAN, with Bader's analysis of the density", "program": "our DFT code", "known_error": "In our tests on over 100 crystals, our DFT code's and VASP's mean charges of an element differed by 0.01 e in the median, and by about 0.3 e at most, in perchlorates, where our DFT code's match a calculation with all the electrons."}, "notes": ["A Bader charge is not an oxidation state: in a salt it's usually smaller, and in an alloy it also counts how the atoms share the space.", "Our own script averages the atoms' charges, and gives any maximum of the density on a bond between two like atoms of a non-metal or metalloid to those atoms.", "Electrons between the atoms, as in an electride, count as an atom's unless the density has a maximum there.", "The values leave out spin–orbit coupling.", "The remaining notes are on the crystal's structure and ground state.", "r²SCAN puts the magnetic metals Cr, Fe and Co too low in energy beside many of their compounds, so one that has been made can seem unstable, most of all where that element is among its competing phases.", "r²SCAN can give a metal moments that are too large, or that the real one lacks, and can choose the wrong order."], "values": {"mean_charges_e": {"Cr": 1.11, "Ir": -0.37}, "mean_basin_volumes_Å3": {"Cr": 8.7, "Ir": 15.3}}, "structure": {"cell": {"a": 5.412, "c": 4.315}, "sites": [["Cr", "2c", "1/3", "2/3", 0.25], ["Ir", "6h", 0.8321, 0.6642, 0.25]], "relaxed_in": "r²SCAN", "starting_structure": "a calculated one from the Open Quantum Materials Database"}, "ground_state": {"method": "r²SCAN", "program": "our DFT code", "energy_above_hull_meV_per_atom": 41, "magnetic_order": "ferromagnetic"}, "notes_on_the_results": {"notes": ["The remaining notes are on the crystal's structure and ground state.", "The crystal lies 41 meV per atom above another structure of this formula, one from the Materials Project in space group Pm-3m."]}, "run_times": {"this_property": ["Our DFT code, r²SCAN single point with Bader charges (8 atoms, 972 k-points, spin-polarised): 2.3 min on 4 vCPUs (Intel Xeon)."]}}